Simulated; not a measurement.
{"formula": "Ag2HgSnTe3S", "space_group": "Cm", "property": "self-trapping of a carrier as a small polaron", "of": {"carrier": "electron"}, "method": {"name": "r²SCAN+rVV10 supercell at one k-point, searched from several distortions in PBEsol, with the carrier's self-interaction avoided by taking its energy from an orbital of the distorted, neutral cell and its forces from a run with a twentieth of it", "program": "VASP 6.6.1, with our DFT code for the permittivities", "known_error": "In 34 cases in oxides and halides, of which only three were free holes, it agreed with measurement on whether a carrier traps itself."}, "notes": ["A starting distortion around a single atom was calculated for Sn and Ag, and for no other element.", "Only a few of the crystal's bonds and sites were distorted, so a trap elsewhere isn't ruled out.", "The values leave out spin–orbit coupling.", "The remaining notes are on the crystal's structure and ground state.", "The ground state's two gaps alone don't show whether spin–orbit coupling has inverted the bands.", "r²SCAN+rVV10 puts Cu's and Ag's filled d levels too high, so such a compound's gap is typically 0.6 to 1.1 eV too narrow, and can close."], "values": {"trapping_energy_eV": 0.0}, "structure": {"cell": {"a": 8.739, "b": 8.94, "c": 7.628, "beta": 124.69}, "sites": [["Ag", "4b", 0, 0.219, 0], ["Hg", "2a", 0.5279, 0, 0.4713], ["Sn", "2a", 0.0243, 0, 0.4622], ["Te", "2a", 0.6351, 0, 0.1879], ["Te", "4b", 0.1214, 0.2446, 0.7298], ["S", "2a", 0.1451, 0, 0.2423]], "relaxed_in": "r²SCAN+rVV10", "starting_structure": "a calculated one from the Open Quantum Materials Database"}, "ground_state": {"method": "r²SCAN+rVV10", "program": "our DFT code", "energy_above_hull_meV_per_atom": 46, "magnetic_order": "none"}, "notes_on_the_results": {"notes": ["The supercell has 48 atoms, and its images lie 11.8 Å apart. In that cell, at one mean-value k-point, away from Γ, VASP relaxed two starting distortions with PBEsol, in which none bound the electron, and then the likeliest of them with r²SCAN+rVV10. In r²SCAN+rVV10, at that k-point, the undistorted cell's lowest empty orbital is 41% on Te, 21% on Sn, 16% on Hg, 12% on Ag and 10% on S, counting only what lies within spheres about the atoms, which would miss much of it if it is s-like.", "No self-trapped electron was found. From the likeliest starting structure it spread too far to count as localised in both functionals, even when the forces that it exerts on the atoms were artificially increased. So the trapping energy is given as 0. A large polaron, wider than the cell, isn't ruled out."]}, "run_times": {"this_property": ["Our DFT code, r²SCAN single point, 2 runs (8 atoms): 10 s (36 k-points) and 34 s (144 k-points) on 4 vCPUs (Intel Xeon).", "Our DFT code, r²SCAN single point with band energies (8 atoms, 100 k-points, bands at 147 k-points): 38 s on 16 vCPUs (Intel Xeon).", "Our DFT code, r²SCAN single point with band energies, 3 runs (8 atoms, 100 k-points): from 17 s (bands at 15 k-points) to 20 s (bands at 20 k-points) on 4 vCPUs, summing to 56 s.", "Our DFT code, r²SCAN DFPT permittivity and Born charges with their ground state (8 atoms, 32 k-points): 2.2 min on 16 vCPUs (AMD EPYC).", "Our DFT code, r²SCAN DFPT Γ-point phonons with their ground state (8 atoms, 32 k-points): 12 min on 16 vCPUs (AMD EPYC)."]}}